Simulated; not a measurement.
{"step": "MoF5* → MoF4* + F*", "covered_by": "CO*, 12 in the cell, or 10.7 a nm²", "face": "Mo(110)", "about": "Part of a network of reactions for the thermal atomic layer deposition of Mo on itself. The slab was cut from the crystal at rev-vdW-DF2's lattice (a = 3.149 Å), and is 6.7 Å thick, with its lowest 50% of atoms held. In rev-vdW-DF2's tests of this slab with Cl, CO and an adatom, a finer k-mesh than the energies' moved an energy of adsorption by up to 0.03 eV (1.5%), a wider cell (where the site was the same) by 0.02 eV (0.8%), and more held layers by 0.02 eV (0.9%), where the percentages are of those energies' mean size. ", "method": "Plane-wave PAW DFT in our DFT code. rev-vdW-DF2 made the structures and vibrations, from starts that learned potentials proposed, and r²SCAN+rVV10, optB88-vdW and RPBE are single points on those structures. optB88-vdW is close kin to rev-vdW-DF2, so their agreement shows little. RPBE has no dispersion, so it binds large fragments too weakly, to the slab and to each other. A star marks what is adsorbed. Energies are electronic, with no zero-point energy unless they say so. PET-MAD ran with D3 dispersion. The slab is Mo64, with its lowest 32 atoms held, in a cell of 1.12 nm² by 25 Å, with a dipole correction. Its k-mesh is 2×2 shifted for structures and 3×3 for energies, which are extrapolated from a Gaussian smearing of 0.2 eV. Each energy had a search for lower electronic states. rev-vdW-DF2's also tested for a magnet, and the other methods have spin only where it found one. In a bond or a structure the slab's atoms are marked (s) and the layer's (l), and z is from the slab's highest atom under the layer alone. Atoms count as bonded within 1.22 times the sum of their covalent radii plus 0.1 Å, and hollows of different stacking aren't told apart. Wavenumbers are with the slab held still, so by the reduced mass the stretch of a bond to one of its atoms is too low, by up to about half where that atom is much the lighter. The layer is held still too, so the stretch of a heavy atom's bond to one of its light atoms can be several times too low. The layer's copies are spectators, and whatever the equation names is added to them. Every structure has that same count, which stay whole on the slab but are arranged anew, and its energy is taken against the layer alone, as its own search arranged it, which needn't be the lowest way. What is added can squeeze the spectators into the rest of a small cell, which can cost more than on a wide face at this coverage. Only a metal atom that is added, bare or in a complex, may bond to spectators, and not if one of its ligands is their like. Any other bond to one counts as another species, and so as another step. Whether such a layer would form, or last at a process's temperature, isn't tested here. Each reactant and product is at its lowest found, in a cell of its own with the whole layer. But MoF5* was sought by landing the free molecule, so a lower form may lie behind a barrier. A path may pass through such a form, and the values still count from the given one.", "the_layer_alone_in_rev-vdW-DF2": {"copies_by_their_bonds": {"C to 1 Mo": 8, "C to 3 Mo": 4}}, "search": "The learned potential PET-MAD began 18 scans and 40 guesses with the bonds half made, tried tops in 80 further arrangements of the spectators, and refined the lowest. DFT tried 3 of its lowest paths, and a lower one may exist. Moves between sites, of the spectators too, are taken to be faster than the step.", "known_errors": ["Against 15 barriers of small molecules on Ru, Rh, Ir and NiAl, derived from measurements (three are those of functionals that match molecular beams, one of them RPBE), the mean absolute error was 0.41 eV (46% of the mean size) in rev-vdW-DF2, 0.50 (55%) in r²SCAN+rVV10, 0.35 (39%) in optB88-vdW and 0.16 (18%) in RPBE. On average rev-vdW-DF2 put the 7 from the gas 0.56 eV (77%) too low, the 5 splittings on the surface 0.29 eV (31%) too low and the 3 recombinations 0.28 eV (22%) too high. In rev-vdW-DF2, 29 differences between them of over 0.2 eV (0.87 on average) were 58% off, and 86% had the right sign. So rev-vdW-DF2 missed our pass mark (0.2 eV and 25%, with differences under 50% off and 85% right in sign). RPBE met it. Trends between faces are barely tested. No measured case had a halogen, a precursor or a large ligand, or was on Mo or a silicide.", "In all 26 whole reactions that were checked against tabulated enthalpies (of metal halides, carbonyls and RuO₄), all four methods put the way from the gaseous precursor to the film too far uphill, by a mean 1.6 to 1.9 eV a molecule (47% to 57% of the mean size). Their spread doesn't show this error, and how it's shared among the steps is unknown.", "That check is of clean faces. Among spectators only two values were checked, water's binding among O on Ru and CO's barrier to burning among O on Rh (with 0.44 of a layer, against the measured 0.5), and the mean absolute error was 0.18 eV (20% of the mean size) in rev-vdW-DF2, 0.33 (37%) in r²SCAN+rVV10, 0.18 (21%) in optB88-vdW and 0.27 (30%) in RPBE. These are too few for a pass.", "A lower arrangement may exist. A fragment that is no step's reactant has seldom had such a start.", "Of 161 random states and tops on covered faces, a search twice as long from another seed found one lower by over 0.1 eV for 29 (18%), by 1.12 eV at most, and only a higher one for 25. It found one for 1 of the 2 that had none.", "In 14 random cases with no spin in the narrower cells, VASP's r²SCAN+rVV10 gave the saddles' heights over their two ends within 0.008 eV of this program's on average (1.0% of their mean size), and 0.04 eV at worst."], "outcome": "The top is a saddle that was converged on DFT's forces, with a negative curvature along its mode. DFT relaxations from its two sides gave the structures before and after it. Those could stop at 0.05 eV/Å, so either may be a shelf and no true minimum.", "top_above_the_reactants_eV": {"covered": {"rev-vdW-DF2": 0.28, "r²SCAN+rVV10": 0.4, "optB88-vdW": 0.21, "RPBE": 0.1, "range": "0.30 eV, 121% of their mean size (0.19 eV without RPBE)"}, "clean": {"rev-vdW-DF2": 0.09, "r²SCAN+rVV10": 0.08, "optB88-vdW": 0.09, "RPBE": 0.13}}, "top_above_the_free_molecule_eV": {"covered": {"rev-vdW-DF2": -1.09, "r²SCAN+rVV10": -1.4, "optB88-vdW": -1.15, "RPBE": 0.92, "range": "2.32 eV, 204% of their mean size (0.31 eV without RPBE)", "signs": "differ, but only by RPBE's"}, "clean": {"rev-vdW-DF2": -3.91, "r²SCAN+rVV10": -4.44, "optB88-vdW": -3.99, "RPBE": -2.49}}, "rise_of_the_top_from_the_clean_face_eV": {"rev-vdW-DF2": 2.82, "r²SCAN+rVV10": 3.04, "optB88-vdW": 2.85, "RPBE": 3.41, "range": "0.59 eV, 19% of their mean size (0.22 eV without RPBE)", "signs": "agree"}, "rates": {"about": "By transition-state theory, at kT/h over the highest in free energy of the top and the two sides, with no tunnelling, diffusion or count of equivalent paths. Where two fragments meet, a constant is per site, and is to be multiplied by both coverages. The adsorbate's atoms vibrate harmonically on a rigid slab, with imaginary modes and those under 50 cm⁻¹ raised to that, which understates the entropy of what is loosely bound. They leave out the layer's own vibrations and the entropy of its arrangements. The products apart have no energy here, so no rise to them is counted.", "°C": [200, 300, 400], "forward": {"rev-vdW-DF2_zero_point_change_to_the_top_eV": 0.0, "rev-vdW-DF2_prefactor_over_the_top_at_300_°C_per_s": "2.5e+12", "log10_rate_constant_per_s": {"rev-vdW-DF2": [9.5, 10.0, 10.3], "r²SCAN+rVV10": [8.2, 8.9, 9.5], "optB88-vdW": [10.2, 10.6, 10.9], "RPBE": [11.3, 11.5, 11.7], "range": [3.1, 2.6, 2.2], "range_without_RPBE": [2.0, 1.7, 1.4]}}, "from_the_gas": {"about": "Of an ideal gas that is trapped at every collision, and then either leaves or takes this step, on 15 sites a nm². It assumes a free way to where the path begins, which may be a ready hole in the layer, so the real chance may be orders of magnitude lower.", "collisions_per_site_and_s_at_10_Pa": [5800.0, 5300.0, 4900.0], "log10_chance_per_collision_if_the_way_in_is_free": {"rev-vdW-DF2": [0.0, 0.0, 0.0], "r²SCAN+rVV10": [0.0, 0.0, 0.0], "optB88-vdW": [0.0, 0.0, 0.0], "RPBE": [-17.1, -15.2, -13.9], "range": [17.1, 15.2, 13.9], "range_without_RPBE": [0.0, 0.0, 0.0]}}}, "in_rev-vdW-DF2": {"apart": {"MoF5*": "F to 1 Mo (×2); Mo to a spectator's O"}, "along_the_path": {"before": {"eV_against_the_top_on_the_structures_mesh": -0.26, "parting_Mo1–F5_Å": 2.11, "bonded": "F to 1 Mo (×2); Mo to a spectator's O"}, "top": {"eV_against_the_top_on_the_structures_mesh": 0.0, "parting_Mo1–F5_Å": 2.81, "bonded": "F to 1 Mo; F to 2 Mo; Mo to a spectator's O"}, "after": {"eV_against_the_top_on_the_structures_mesh": -0.78, "parting_Mo1–F5_Å": 3.99, "bonded": "F to 1 Mo; F to 3 Mo; Mo to a spectator's O (×2)"}}, "at_the_top": {"bonds_to_the_slab_Å": {"F4–Mo(s)": [2.23], "F5–Mo(s)": [2.15, 2.18]}, "own_bonds_Å": {"Mo1–F2": 1.82, "Mo1–F3": 1.82, "Mo1–F4": 1.95, "Mo1–F6": 1.86}, "bader_charge_e": -0.25, "bader_charges_e": {"Mo1": 2.65, "F2": -0.5, "F3": -0.5, "F4": -0.66, "F5": -0.7, "F6": -0.54}, "work_function_eV": {"the_layer_alone": 6.63, "with_it": 6.34}, "wavenumbers_cm-1": "40i 76 82 133 143 166 176 180 209 236 275 277 316 377 477 663 695 714", "to_the_nearest_spectators_Å": ["Mo1–O(l) 1.89", "F4–C(l) 2.71", "F5–C(l) 2.89"], "structure_Å": "Mo1 0.00 0.00 3.79; F2 -1.47 -0.89 4.40; F3 0.27 1.25 5.07; F4 1.07 -0.33 2.20; F5 -1.13 -1.48 1.69; F6 1.15 -1.26 4.54; Mo(s) 1.22 -0.26 -0.03; Mo(s) -0.68 -2.74 -0.04; Mo(s) -1.60 -0.27 -0.02; O(l) -0.94 1.09 2.57; C(l) 3.74 0.06 1.96; C(l) -3.90 -2.29 1.84"}}, "notes": ["MoF5* is bound differently on the clean face (Mo to 4 Mo; F to 1 Mo (×4)), so the two faces' values are of unlike states.", "The two faces' tops are bound in unlike ways, so their difference includes a change of path.", "In RPBE the reactant lies above the free molecule at this structure, so barriers and rates from that state mean little there."], "doubts": ["The barrier to getting through the layer from the gas has no estimate here, and may be what limits this step.", "Some of these results are doubtful; see the notes after them."], "notes_on_the_results": {"doubts": ["In rev-vdW-DF2 4 of 5 starts of MoF5* on the clean face didn't stay as they were. The lowest of those became MoF4* + F*, 0.76 eV below the given state, which may be short-lived.", "On PET-MAD 55 of 64 starts of MoF5* on the clean face broke up, so it may split as it lands. Its state is only the lowest that stayed whole."]}, "run_times": ["a search for a fragment's layers with the learned potential PET-MAD (104 atoms): 2,762 s on 16 vCPUs (AMD EPYC).", "anneals by molecular dynamics, and relaxations with a learned potential, and not DFT (88 atoms): 91 s on one shared H100.", "relaxations with a learned potential, and not DFT (88 atoms): 1 s on one shared H100.", "rev-vdW-DF2 relaxation of a slab in our DFT code, 4 runs (88 atoms): 81 to 189 s each on 16 vCPUs (AMD EPYC).", "rev-vdW-DF2 single point on a slab in our DFT code, with a search for lower electronic states, 4 runs (88 to 94 atoms): 43 to 470 s each on 16 vCPUs (AMD EPYC, Intel Xeon).", "a search for a fragment's poses with the learned potential PET-MAD (70 atoms): 391 s on 16 vCPUs (AMD EPYC).", "a search for a step's saddles with the learned potential PET-MAD, 2 runs (70 to 94 atoms): 456 to 2,055 s each on 16 vCPUs (AMD EPYC).", "a search for a fragment's poses among spectators with the learned potential PET-MAD (94 atoms): 1,079 s on 16 vCPUs (Intel Xeon).", "rev-vdW-DF2 search for a saddle and its ends in our DFT code, with the learned potential PET-MAD choosing the steps (94 atoms): 1,546 s on 16 vCPUs (Intel Xeon).", "r²SCAN+rVV10 single point on a slab in our DFT code, with a search for lower electronic states, 2 runs (88 to 94 atoms): 209 to 214 s each on 16 vCPUs (AMD EPYC).", "optB88-vdW single point on a slab in our DFT code, with a search for lower electronic states, 2 runs (88 to 94 atoms): 65 to 121 s each on 16 vCPUs (AMD EPYC, Intel Xeon).", "RPBE single point on a slab in our DFT code, with a search for lower electronic states, 2 runs (88 to 94 atoms): 53 to 172 s each on 16 vCPUs (AMD EPYC, Intel Xeon).", "rev-vdW-DF2 force constants of an adsorbate by finite differences in our DFT code (94 atoms): 742 s on 16 vCPUs (AMD EPYC)."]}